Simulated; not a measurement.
{"formula": "K3La3ZrO8", "space_group": "R-3m", "property": "relaxed structure and formation energy", "method": {"name": "r²SCAN", "program": "dft", "known_error": "On oxides and halides in our tests, it missed measured formation enthalpies by 0.07 eV per atom and volumes by 1% on average. Its competing phases and elements may have used any of our builds. Put on one zero, their energies agreed within 0.13 meV per atom in nine of ten, but about one magnetic run in fifty ended in another state."}, "notes": ["A learned potential took the relaxation's first steps, and DFT finished it. No distortion of lower symmetry was looked for, except any that an order of spins or orbitals brings, so the crystal may be unstable against one.", "The hull is built from a list of measured and predicted phases of these elements, in the same method. Most of those were relaxed by a learned potential and then loosely by DFT, which in a few left the potential's cell as it was.", "In our tests the cohesive energies of 22 transition metals missed by 0.4 eV per atom on average, and a compound carries its elements' errors in proportion.", "A label such as O1 counts that element's sites, in the structure's order.", "The formation energy is relative to bcc K, double hcp La, ω-Zr (lower in r²SCAN than its usual form) and O₂ molecules.", "Our list of phases has no other structure of this formula, so none was compared.", "The gap in r²SCAN is typically 20 to 30% too narrow, by our tests."], "structure": {"cell": {"a": 7.205, "c": 18.729}, "sites": [["K", "9d", 0.5, 0, 0.5], ["La", "9e", 0.5, 0, 0], ["Zr", "3a", 0, 0, 0], ["O", "6c", 0, 0, 0.2693], ["O", "18h", 0.1478, 0.8522, 0.0587]], "relaxed_in": "r²SCAN", "before_relaxation": {"source": "a calculated one from the Alexandria database", "space_group": "R-3m", "cell": {"a": 7.235, "c": 18.974}, "sites": [["K", "9d", 0.5, 0, 0.5], ["La", "9e", 0.5, 0, 0], ["Zr", "3a", 0, 0, 0], ["O", "6c", 0, 0, 0.2703], ["O", "18h", 0.1492, 0.8508, 0.0584]]}}, "values": {"formation_energy_eV_per_atom": -3.038, "energy_above_hull_meV_per_atom": 43, "cohesive_energy_eV_per_atom": 5.89, "band_gap_eV": 4.05, "gap_is_direct": true, "least_direct_gap_eV": 4.05, "density_g_per_cm3": 4.46, "volume_Å3_per_atom": 18.71, "magnetic_order": "none", "dimensions_of_bonding": 3, "is_polar": false, "nearest_neighbours_Å": {"Zr–O": 2.15, "La–O": 2.4, "K–O": 2.83}, "neighbours": {"K": "6 O at 2.83 Å", "La": "6 O (2 at 2.40 and 4 at 2.47 Å) [LaO₆ octahedron, angles 71 to 109°]", "Zr": "6 O at 2.15 Å [ZrO₆ octahedron, angles 84 to 96°]", "O1": "3 La at 2.40 Å and 3 K at 2.83 Å", "O2": "1 Zr at 2.15 Å, 2 La at 2.47 Å and 2 K at 2.83 Å"}, "shortest_distances_of_other_pairs_Å": {"K–K": 3.6, "La–La": 3.6, "La–Zr": 3.6, "K–La": 3.75, "K–Zr": 3.75}, "lowest_mixture_of_other_formulas": [{"formula": "KLaO2", "space_group": "R-3m", "share_of_atoms": 0.667, "formation_energy_eV_per_atom": -2.865, "structure_is_from": "the Materials Project"}, {"formula": "KLaZr2O6", "space_group": "Pmc2_1", "share_of_atoms": 0.333, "formation_energy_eV_per_atom": -3.51, "structure_is_from": "our own calculations"}], "energy_above_that_mixture_meV_per_atom": 43}, "notes_on_the_results": {"notes": ["Through its 6 O, La shares edges with 4 La and 2 Zr. Through its 6 O, Zr shares edges with 6 La. That count leaves out K.", "No moments survive from a start with parallel spins.", "The band gap is direct, at Γ."]}, "run_times": {"relaxation_and_ground_state": ["The learned potential PET-MAD, first guess at the structure, which DFT may not use (15 atoms): 13 s on 4 vCPUs (AMD EPYC).", "r²SCAN single point, 2 runs (15 atoms): 12 s (5×5×5 k-mesh) and 14 s (50 k-points, spin-polarised) on 4 vCPUs (Intel Xeon).", "r²SCAN relaxation (15 atoms, 50 k-points, 4 steps): 11 s on 4 vCPUs (Intel Xeon).", "r²SCAN single point with band energies, 2 runs (15 atoms, 50 k-points): 8 s (bands at 3 k-points) and 23 s (bands at 32 k-points) on 4 vCPUs (Intel Xeon).", "Together these used 5.4 vCPU-minutes."]}}